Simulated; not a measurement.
{"formula": "BaMg2AgGe", "space_group": "I4mm", "property": "plasma frequency and Fermi velocity", "method": {"name": "r²SCAN", "program": "The DFT code and BoltzTraP2 26.3.1", "known_error": "In our tests on 28 metals, its plasma frequencies missed the measured ones by 13% in the median and were mostly too high, most of all in the magnets Fe and FeSn, at 1.7 and 2.6 times the measured."}, "notes": ["BoltzTraP2 interpolated the bands from 153 irreducible k-points. The sums over the Fermi surface are at 300 K, without spin–orbit coupling. The plasma frequency is Drude's, unscreened. All electrons are taken to have one mean free path λ, which isn't calculated. Correlations that make electrons heavier are left out."], "structure": {"cell": {"a": 4.583, "c": 12.184}, "sites": [["Ba", "2a", 0, 0, 0], ["Mg", "4b", 0, 0.5, 0.2387], ["Ag", "2a", 0, 0, 0.3831], ["Ge", "2a", 0, 0, 0.6097]], "relaxed_in": "r²SCAN", "starting_structure": "a calculated one from the Open Quantum Materials Database"}, "values": {"plasma_frequency_eV": 3.95, "rms_fermi_velocity_1e5_m_per_s": 6.12, "resistivity_times_mean_free_path_1e-16_ohm_m2": 19.8, "lowest_plasma_frequency_eV": 3.75, "highest_plasma_frequency_eV": 4.32, "resistivity_times_mean_free_path_along_best_axis_1e-16_ohm_m2": 19.7, "resistivity_times_mean_free_path_along_worst_axis_1e-16_ohm_m2": 19.8}, "ground_state": {"method": "r²SCAN", "program": "dft", "energy_above_hull_meV_per_atom": 62, "magnetic_order": "none"}, "notes_on_the_results": {"notes": ["The plasma frequency is 3.75 eV in the ab plane and 4.32 along c, with a root mean square of 3.95. On their own k-mesh, these sums have 0.41 states per eV and atom at the Fermi level.", "The resistivity times λ is 19.8 × 10⁻¹⁶ Ω m² in the ab plane and 19.7 along c, with a harmonic mean of 19.8."]}, "run_times": {"this_property": ["r²SCAN single point with band energies, 3 runs (5 atoms, 400 k-points): from 13 s (bands at 65 k-points) to 24 s (bands at 153 k-points) on 4 vCPUs (AMD EPYC), summing to 60 s.", "BoltzTraP2, band interpolation and Boltzmann transport, 2 runs (5 atoms, 3 bands): 5 s (65 irreducible k-points) and 6 s (153 irreducible k-points) on 4 vCPUs (AMD EPYC).", "Together these used 4.7 vCPU-minutes."]}}